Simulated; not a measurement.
{"formula": "LiEu2(CN2)Br3", "space_group": "Fd-3m", "property": "a calculation that gave no result", "of": {"calculation": "a slab", "settings": {"faces": 3, "most_electrons": 3000, "hybrid_electrons": 1650, "states": true, "thickness": 12, "hybrid": true}, "face": "(1 1 1)"}, "method": {"name": "a slab, for the crystal as relaxed in r²SCAN", "program": "dft"}, "notes": ["The remaining notes are on the crystal's structure and ground state.", "r²SCAN can make the volume of a compound of divalent Eu 5% too small.", "r²SCAN puts europium's filled 4f states too high, so the real gap may be much wider than r²SCAN's.", "r²SCAN can choose the wrong magnetic order, or give one to a crystal that really has none."], "structure": {"origin_choice": 2, "cell": {"a": 14.504}, "sites": [["Li", "16c", 0, 0, 0], ["Eu", "32e", 0.2781, 0.2781, 0.2781], ["C", "16d", 0.5, 0.5, 0.5], ["N", "32e", 0.4512, 0.4512, 0.4512], ["Br", "48f", 0.3224, 0.125, 0.125]], "relaxed_in": "r²SCAN", "starting_structure": "a calculated one from the Materials Project"}, "ground_state": {"method": "r²SCAN", "program": "dft", "energy_above_hull_meV_per_atom": 0, "magnetic_order": "ferromagnetic"}, "notes_on_the_results": {"notes": ["The slab of (1 1 1) gave no values. A run needed more time or memory than it was given."]}, "run_times": {"this_calculation": ["The learned potential PET-OMat, first guess at the structure, which DFT may not use (36 atoms): 9 s on 4 vCPUs (AMD EPYC).", "The learned potential PET-OMat, screening and relaxations of candidate slabs, 5 runs: from 7 s (at most 96 atoms) to 15 min (at most 200 atoms, 5 faces) on 16 vCPUs, summing to 33 min.", "r²SCAN relaxation in a fixed cell, 4 runs (spin-polarised, cell with vacuum): from 1.8 min (72 atoms, 4 k-points, 5 steps) to 5.7 min (108 atoms, 2 k-points, 8 steps) on 16 vCPUs (AMD EPYC), summing to 14 min.", "r²SCAN relaxation in a fixed cell, 2 runs (12 k-points, spin-polarised, cell with vacuum): 8.2 min (108 atoms, 5 steps) and 24 min (180 atoms, 10 steps) on 32 vCPUs (AMD EPYC).", "r²SCAN single point, 8 runs (spin-polarised): from 58 s (36 atoms, 48 k-points) to 12 min (180 atoms, 4 k-points, cell with vacuum) on 16 vCPUs (AMD EPYC), summing to 39 min.", "r²SCAN single point, 2 runs (36 atoms, spin-polarised): 36 s (16 k-points) and 52 s (24 k-points) on 4 vCPUs (AMD EPYC).", "r²SCAN single point, 4 runs (24 k-points, spin-polarised, cell with vacuum): from 10 min (108 atoms) to 61 min (180 atoms) on 32 vCPUs, summing to 2.6 h.", "r²SCAN single point with band energies (108 atoms, 4 k-points, bands at 8 k-points, spin-polarised, cell with vacuum): 5.9 min on 16 vCPUs (AMD EPYC).", "r²SCAN single point with band energies (36 atoms, 2×2×2 k-mesh, bands at 1 k-point, spin-polarised): 22 s on 4 vCPUs (AMD EPYC).", "r²SCAN single point with band energies (180 atoms, 24 k-points, bands at 14 k-points, spin-polarised, cell with vacuum): 48 min on 32 vCPUs (Intel Xeon).", "HSE06 single point, 2 runs (spin-polarised): 28 s (36 atoms, 2×2×2 k-mesh) and 7.5 min (72 atoms, 4 k-points, cell with vacuum) on 16 vCPUs (AMD EPYC).", "r²SCAN single point, with its SCF unconverged (108 atoms, 4 k-points, spin-polarised, cell with vacuum): 60 min on 16 vCPUs (AMD EPYC).", "r²SCAN single point, unfinished (108 atoms, 4 k-points, spin-polarised, cell with vacuum): 5.0 h on 32 vCPUs (AMD EPYC).", "Together these used 328 vCPU-hours."]}}